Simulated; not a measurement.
{"step": "Si–Si + HCl → Si–Cl + H–Si", "site": "a vacancy of O", "place": "0.9 Å into the Si₀.₅Ge₀.₅ from interface 1, strained Si₀.₅Ge₀.₅(001) under SiO₂", "stack": "SiO₂ on strained Si₀.₅Ge₀.₅(001)", "series": ["the reactions of one O vacancy (at O208, a vacancy of O) in a stack of SiO₂ on strained Si₀.₅Ge₀.₅(001), by the reagent", "Si–Si + HCl → Si–Cl + H–Si, at the vacancy that O208 leaves in a stack of SiO₂ on Si(001) (model 3), and in stacks of the same bonding, by the channel's share of Ge"], "model": "The clean cell has 208 atoms and is 10.9 × 10.9 Å in the plane. It repeats 18 Å of Si₀.₅Ge₀.₅ and 12 Å of amorphous SiO₂, with no vacuum. In the plane the Si₀.₅Ge₀.₅ has r²SCAN's lattice constant of Si (a = 5.444 Å). The alloy is ordered, but its atoms that bond to the film's anions are all Si, and so are those that bear H. Its band edges are those of a 16-atom cell, which in r²SCAN lay within 0.06 eV (about 10% of the gap) of the mean of six random 64-atom ones. The film is one small, fully bonded network of about 2.2 g/cm³, which stands in for the glass. The channel's atoms with one, two and three bonds to O number 2, 5 and 2 at interface 1, and 2, 5 and 0 at interface 2. The cell has the bonds of a model of SiO₂ on Si(001). That is one of 48 networks that were annealed by switching bonds under a model of springs, with six H atoms on chosen sorts of site. The learned potential PET-MAD relaxed the lowest, and r²SCAN chose among eight for a low energy, a clean gap, a small field in the channel and a usual density. The cell was aged until 47 anneals and pushes with PET-MAD proposed nothing that r²SCAN put 0.01 eV lower. r²SCAN then relaxed its atoms and its period. A real interface has many local structures, and this is only one. The disorder of so small a cell leaves a built-in field of about 0.5 V/nm in the film, in HSE06, which shifts its levels with depth.", "method": "Plane-wave PAW DFT in our DFT code, with waves that fade out about a cutoff of 510 eV and end at 561, the one k-point (¼, ¼, ¼) and 0.01 eV of Gaussian smearing. A model of springs sketched routes for this step, with its possible partners and the sides from which they meet. PET-MAD and another learned potential followed those, and proposed 2 routes. The meta-GGA r²SCAN took a single point at each one's top, and relaxed the ends of the lowest 1, with all atoms free in a fixed lattice. It ran a climbing-image nudged elastic band of five inner images on 1 of them. The screened hybrid HSE06 then relaxed that route's ends and band again. The values in the double range-separated hybrid HISS are single points on HSE06's structures. The values in r²SCAN+rVV10 and the GGA RPBE are single points on r²SCAN's structures. The periodic images of each stage's fitted dipole are removed by this study's own model of layered dielectrics. Every functional's start, top and end were solved with a search for lower electronic states. This is one step at one site of one model, and another mechanism can be lower. The energies have no vibrations, tunnelling or temperature.", "known_errors": "Against 10 measured activation energies of H₂'s reaction with dangling bonds and of the H's loss, with zero-point terms, HSE06 was 0.35 eV off on average (16% of their size). That missed our marks, but beat predicting no change between like cases. The others' mean misses were: HISS 0.36 eV (17%), r²SCAN 0.39 eV (18%). At the Si and Ge of a channel, its barriers counted from H₂ in the gas were on average 0.33 eV too low (21%), and its energies to free an H atom 0.48 eV too high (18%). Some of the measured barriers count from H₂ dissolved in the oxide, which could move that first error by 0.1 eV (6%) either way. Those are all in Si, SiGe, SiC or SiO₂, and no other material's, passivant's or step's energy was checked. In 162 cases drawn at random, a wider search from another seed found a top over 0.1 eV lower in r²SCAN for 11, by up to 1.05 eV (65% of its barrier). In 124 cases, VASP's r²SCAN barrier on the same structures differed by 0.01 eV on average (0.9%). A site alone was relaxed once from the clean stack's structure, with no search for lower forms. ", "conventions": "The reaction energy is the end's less the start's. Each is this route's own local minimum, with the reactants or the products side by side, and their lowest form can lie well under it. Atoms keep their numbers in the clean stack, but for added ones and the site's own H, which follow those, and z runs across the layers. Each near atom is given in one periodic image, so a bond may cross the cell's edge. An IAO charge is an atom's charge in our DFT code's intrinsic atomic orbitals.", "bonds_in_HSE06": {"broken": ["Si98–Si99", "Cl209–H210"], "formed": ["Si98–H210", "Si99–Cl209"]}, "barrier_eV": {"HSE06": 0.64, "HISS": 0.74, "r²SCAN": 0.51, "r²SCAN+rVV10": 0.51, "RPBE": 0.6}, "reverse_barrier_eV": {"HSE06": 1.95, "HISS": 2.14, "r²SCAN": 1.82, "r²SCAN+rVV10": 1.81, "RPBE": 1.63}, "reaction_energy_eV": {"HSE06": -1.31, "HISS": -1.4, "r²SCAN": -1.32, "r²SCAN+rVV10": -1.3, "RPBE": -1.04}, "eV over the neutral site alone and HCl in the gas": {"start": {"HSE06": 0.83, "HISS": 0.7, "r²SCAN": 0.58, "r²SCAN+rVV10": 0.29, "RPBE": 1.4}, "top": {"HSE06": 1.47, "HISS": 1.44, "r²SCAN": 1.09, "r²SCAN+rVV10": 0.8, "RPBE": 2.0}, "end": {"HSE06": -0.48, "HISS": -0.7, "r²SCAN": -0.74, "r²SCAN+rVV10": -1.01, "RPBE": 0.36}}, "agreement_of_the_functionals": {"spread_of_the_barrier": "0.23 eV, or 36% of HSE06's barrier", "all_give_the_reaction_energy_one_sign": true}, "paths": {"HSE06": {"distance_along_it_angstrom": [0.0, 0.79, 1.64, 2.5, 3.51, 4.46, 5.33], "uncorrected_energy_eV": [0.0, 0.11, 0.25, 0.64, -0.57, -1.19, -1.31], "lengths_angstrom": {"Si98–Si99": [2.62, 2.67, 2.79, 3.03, 3.28, 3.57, 3.69], "Si98–H210": [3.05, 2.65, 2.36, 1.91, 1.54, 1.49, 1.48], "Si99–Cl209": [3.0, 3.09, 3.14, 2.83, 2.22, 2.1, 2.07], "Cl209–H210": [1.29, 1.28, 1.3, 1.66, 2.32, 2.46, 2.44]}}, "r²SCAN": {"distance_along_it_angstrom": [0.0, 0.66, 1.43, 2.48, 3.5, 4.45, 5.34], "uncorrected_energy_eV": [0.0, 0.09, 0.21, 0.51, -0.62, -1.2, -1.32], "lengths_angstrom": {"Si98–Si99": [2.63, 2.67, 2.75, 3.04, 3.28, 3.54, 3.68], "Si98–H210": [3.05, 2.66, 2.4, 1.92, 1.56, 1.5, 1.48], "Si99–Cl209": [3.02, 3.1, 3.17, 2.88, 2.26, 2.11, 2.08], "Cl209–H210": [1.29, 1.28, 1.3, 1.66, 2.34, 2.47, 2.45]}}}, "hydrogen's_vibrations_in_r²SCAN": {"moving_atoms_with_all_others_held": ["H210"], "harmonic_modes_per_cm": {"start": [329, 383, 2772], "top": ["806i", 745, 1079], "end": [603, 833, 2125]}, "zero_point_energy_to_add_eV": {"barrier": {"H": -0.103, "D": -0.073}, "reverse_barrier": {"H": -0.108, "D": -0.076}, "reaction_energy": {"H": 0.005, "D": 0.003}}}, "rates": {"about": "Estimates as (kT/h) exp(−barrier/kT), with any zero-point term above, and with no entropy or tunnelling. They are for atoms that already lie as at that end, so the supply of a reactant isn't in them. A barrier under 0.15 eV has none, nor has a path with no top between its ends, or an end that is held or that lies over a dip. The isotope ratio is from the harmonic partition functions of the modes above. An error of 0.1 eV is a factor of 18 at 125 °C, and of 6 at 400 °C.", "forward at 125 °C": {"log10_per_second": {"HSE06": 6.1, "HISS": 4.9, "r²SCAN": 7.8, "r²SCAN+rVV10": 7.8, "RPBE": 6.6}, "spread_in_decades": 2.9, "rate_over_that_with_D_for_every_moving_H": 3.1}, "forward at 400 °C": {"log10_per_second": {"HSE06": 9.1, "HISS": 8.4, "r²SCAN": 10.1, "r²SCAN+rVV10": 10.1, "RPBE": 9.4}, "spread_in_decades": 1.7, "rate_over_that_with_D_for_every_moving_H": 2.1}, "reverse at 125 °C": {"log10_per_second": {"HSE06": -10.4, "HISS": -12.8, "r²SCAN": -8.8, "r²SCAN+rVV10": -8.6, "RPBE": -6.3}, "spread_in_decades": 6.5, "rate_over_that_with_D_for_every_moving_H": 2.7}, "reverse at 400 °C": {"log10_per_second": {"HSE06": -0.6, "HISS": -2.1, "r²SCAN": 0.3, "r²SCAN+rVV10": 0.4, "RPBE": 1.8}, "spread_in_decades": 3.9, "rate_over_that_with_D_for_every_moving_H": 1.9}}, "electrons_in_HSE06": {"gap of Si₀.₅Ge₀.₅, eV": 0.74, "start": {"iao_charges": {"Cl209": -0.14, "H210": 0.24, "Si99": 0.58, "Si98": 0.54}}, "top": {"iao_charges": {"Cl209": -0.41, "H210": 0.05, "Si99": 0.73, "Si98": 0.64}, "localised orbitals over the valence edge of Si₀.₅Ge₀.₅": [{"eV": -1.69, "spin": "both", "filling": 1.0, "largest_shares": {"Cl209": 0.1, "H210": 0.05, "Si98": 0.04, "Si99": 0.03}}]}, "end": {"iao_charges": {"Cl209": -0.27, "H210": -0.15, "Si99": 0.84, "Si98": 0.7}}}, "ends_in_HSE06": {"start": [{"atom": "Cl209", "bonds_angstrom": {"H210": 1.288}}, {"atom": "H210", "bonds_angstrom": {"Cl209": 1.288}}, {"atom": "Si99", "bonds_angstrom": {"O190": 1.66, "Si92": 2.342, "Ge91": 2.389, "Si98": 2.622}, "bond_angles_degrees": [99.2, 104.2, 105.8, 105.9, 106.1, 133.2]}, {"atom": "Si98", "bonds_angstrom": {"O203": 1.673, "Ge95": 2.312, "Si90": 2.33, "Si99": 2.622}, "bond_angles_degrees": [97.5, 102.8, 107.2, 110.4, 111.5, 127.2]}], "end": [{"atom": "Cl209", "bonds_angstrom": {"Si99": 2.073}}, {"atom": "H210", "bonds_angstrom": {"Si98": 1.484}}, {"atom": "Si99", "bonds_angstrom": {"O190": 1.637, "Cl209": 2.073, "Ge91": 2.361, "Si92": 2.367}, "bond_angles_degrees": [98.3, 101.9, 105.9, 108.5, 110.3, 129.7]}, {"atom": "Si98", "bonds_angstrom": {"H210": 1.484, "O203": 1.634, "Ge95": 2.268, "Si90": 2.302}, "bond_angles_degrees": [95.2, 101.3, 109.1, 110.6, 114.8, 122.5]}]}, "near_atoms_in_HSE06_angstrom": {"start": {"H210": [-0.1, -1.31, 1.56], "Cl209": [-1.17, -0.63, 1.36], "Si99": [-0.64, 1.25, -0.92], "Si98": [1.42, -0.38, -0.92], "O203": [2.19, -1.03, 0.41], "O190": [-1.47, 2.03, 0.29], "O108": [-0.26, -2.63, -0.61], "Si90": [0.41, -2.14, -2.06], "Ge91": [-2.34, 0.16, -2.19], "O200": [2.06, 2.28, 1.77], "Si97": [-1.78, -3.2, -0.45], "Si92": [0.22, 2.93, -2.31], "Si102": [-3.41, -1.62, -1.03], "Ge95": [3.17, 0.52, -2.13], "Si81": [-1.03, -1.14, -3.65], "Si131": [-2.83, 2.42, 1.06], "H109": [-3.92, -1.21, 0.29], "O157": [0.61, -2.34, 3.35], "Si123": [3.53, -1.7, 1.05], "O191": [-3.88, 1.17, 1.08], "O183": [0.45, 1.81, 3.77], "O166": [-1.05, -0.49, 4.23], "Si105": [2.69, 3.32, 0.65], "Ge84": [1.68, 1.66, -3.68], "O197": [-2.17, -3.76, 1.01], "O204": [-2.4, 2.81, 2.57], "Si124": [-0.77, -2.1, 4.19], "O177": [-1.98, -2.84, 3.44], "Ge103": [4.3, 1.98, -0.48], "Si127": [2.12, -2.9, 3.51], "O171": [3.99, -3.07, 0.31], "Si85": [4.4, -1.05, -3.49]}, "top, those over 0.1 Å from the start": {"H210": [0.0, 0.0, 0.0], "Cl209": [-1.05, -0.52, 1.17], "Si99": [-0.81, 1.35, -0.94], "Si98": [1.56, -0.54, -0.95], "O203": [2.34, -1.13, 0.36], "O190": [-1.55, 2.23, 0.22], "Si123": [3.63, -1.75, 1.11], "O166": [-1.06, -0.41, 4.1], "O197": [-2.17, -3.86, 0.96], "Si124": [-0.8, -2.02, 4.1], "O177": [-1.99, -2.75, 3.3], "O171": [4.1, -3.13, 0.4]}, "end, those over 0.1 Å from the start": {"H210": [0.92, 0.46, -0.91], "Cl209": [-0.63, 0.5, 0.97], "Si99": [-1.11, 1.52, -0.77], "Si98": [1.83, -0.7, -1.07], "O203": [2.41, -1.13, 0.4], "O190": [-2.1, 2.65, -0.12], "Si90": [0.44, -2.24, -2.05], "O200": [2.19, 2.29, 1.86], "Si92": [0.27, 2.82, -2.19], "Ge95": [3.41, 0.44, -2.24], "Si131": [-3.11, 2.67, 1.14], "Si123": [3.69, -1.76, 1.14], "O191": [-3.93, 1.27, 1.24], "O183": [0.49, 2.01, 3.83], "O166": [-0.99, -0.29, 3.85], "Ge84": [1.71, 1.56, -3.6], "O197": [-2.22, -3.91, 0.88], "O204": [-2.37, 3.01, 2.54], "Si124": [-0.79, -1.91, 3.95], "O177": [-1.94, -2.6, 3.07], "O171": [4.12, -3.13, 0.41], "Si85": [4.53, -1.1, -3.63]}}, "run_times": ["r²SCAN relaxation in our DFT code (208 atoms): 57 s on 16 vCPUs (AMD EPYC).", "r²SCAN single point with a search for lower states in our DFT code, 5 runs (207 to 209 atoms): 113 to 182 s each on 16 vCPUs (AMD EPYC, Intel Xeon).", "sketches of the reaction's routes from a model of springs: 3 s on 2 vCPUs (AMD EPYC).", "searches for saddles and their ends with a learned potential, and not DFT (209 atoms): 13 s on one shared H100.", "r²SCAN single point in our DFT code, 2 runs (209 atoms): 40 to 49 s each on 16 vCPUs (AMD EPYC).", "r²SCAN relaxation of a reaction's end in our DFT code, 3 runs (207 to 209 atoms): 112 to 161 s each on 16 vCPUs (AMD EPYC, Intel Xeon, Intel Xeon 6975P-C).", "search of the reaction's routes with the learned potential PET-MAD (209 atoms): 654 s on 16 vCPUs (AMD EPYC).", "r²SCAN elastic band in our DFT code (209 atoms): 911 s on 16 vCPUs (Intel Xeon 6975P-C).", "HSE06 relaxation in our DFT code (208 atoms): 292 s on 16 vCPUs (AMD EPYC).", "HSE06 single point with a search for lower states in our DFT code (208 atoms): 31 s on one H200.", "HSE06 relaxation of a reaction's end in our DFT code, 2 runs (209 atoms): 206 to 349 s each on 16 vCPUs (AMD EPYC).", "HSE06 elastic band in our DFT code (209 atoms): 1,419 s on 32 vCPUs (AMD EPYC).", "HSE06 single point with a search for lower states in our DFT code, 3 runs (209 atoms): 799 to 1,041 s each on 32 vCPUs (Intel Xeon).", "HSE06 relaxation of a reaction's end in our DFT code (207 atoms): 15 s on one H100.", "HSE06 single point with a search for lower states in our DFT code (207 atoms): 33 s on one H100.", "HISS single point with a search for lower states in our DFT code, 3 runs (209 atoms): 593 to 2,375 s each on 32 vCPUs (AMD EPYC, Intel Xeon).", "HISS single point with a search for lower states in our DFT code, 2 runs (207 to 208 atoms): 47 to 64 s each on one H100.", "RPBE single point with a search for lower states in our DFT code, 5 runs (207 to 209 atoms): 84 to 140 s each on 16 vCPUs (AMD EPYC, AMD EPYC 9755, Intel Xeon, Intel Xeon 6975P-C).", "r²SCAN+rVV10 single point with a search for lower states in our DFT code, 5 runs (207 to 209 atoms): 103 to 339 s each on 16 vCPUs (AMD EPYC, Intel Xeon, Intel Xeon 6975P-C).", "r²SCAN displacements of hydrogen in our DFT code, 3 runs (209 atoms): 151 to 215 s each on 16 vCPUs (AMD EPYC, Intel Xeon 6975P-C)."]}